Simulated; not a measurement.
{"formula": "Co(SO4)2", "space_group": "C2/m", "property": "refractive index and optical absorption", "method": {"name": "r²SCAN+U+rVV10 by independent particles, moved to HSE06's gap, without excitons, local fields, phonons or spin–orbit coupling", "program": "dft", "known_error": "We have no test on magnets, and in our tests on 54 other crystals with direct gaps over 1.2 eV, it missed the refractive index measured below the gap by 3% on average."}, "notes": ["In a magnet one shift for all transitions is crude, and those within an ion's own shell, which colour many such crystals, are missing. Local fields would lower the index and the absorption most for light polarised perpendicular to its chains.", "The onsets share the error of HSE06's gap. In our tests on 44 magnetic insulators of 3d metals, HSE06 missed the measured gap, mostly an edge of absorption, by 0.7 eV on average, and was usually too wide.", "The remaining notes are on the crystal's structure and ground state.", "In our tests on oxides, the gap in r²SCAN with a U missed measured ones by 0.5 eV on average, and was about as often too wide as too narrow.", "r²SCAN+U+rVV10 can choose the wrong magnetic order, or give one to a crystal that really has none."], "caution": "The crystal's structure or ground state is in some doubt; see the notes after the results.", "structure": {"cell": {"a": 9.057, "b": 6.749, "c": 4.431, "beta": 99.01}, "sites": [["Co", "2a", 0, 0, 0], ["S", "4i", 0.195, 0, 0.6532], ["O", "4i", 0.1683, 0, 0.3095], ["O", "4i", 0.3521, 0, 0.7473], ["O", "8j", 0.1101, 0.1693, 0.7747]], "relaxed_in": "r²SCAN+U+rVV10 (U = 2.3 eV on Co)", "starting_structure": "a calculated one from the Alexandria database"}, "values": {"refractive_index_at_long_wavelengths": 2.19, "electronic_permittivity": 4.79, "refractive_index_at_589_nm": 2.74, "refractive_index_at_589_nm_by_polarisation": {"along b": 1.77, "at 32° from a": 2.47, "at 41° from c": 3.65}, "birefringence_at_long_wavelengths": 0.85, "birefringence_at_589_nm": 1.885, "abbe_number": null, "onset_of_direct_absorption_at_1_per_μm_eV": 2.44, "onset_above_band_gap_eV": 0.12, "onset_of_direct_absorption_at_10_per_μm_eV": 2.44, "direct_absorption_at_589_nm_per_μm": 0, "efficiency_of_an_ideal_solar_cell_0.5_μm_thick_by_direct_absorption_percent": 12.9}, "ground_state": {"method": "r²SCAN+U+rVV10", "program": "dft", "energy_above_hull_meV_per_atom": 150, "magnetic_order": "antiferromagnetic"}, "notes_on_the_results": {"notes": ["Every transition is moved up by 1.08 eV, which makes the least direct gap 2.44 eV, as in HSE06. The band gap in HSE06 is 2.33 eV, and without phonons nothing is absorbed between the two.", "The transition across r²SCAN+U+rVV10's least direct gap is weak: its Kane energy 2|p|²/m is 0.38 eV, as a mean over polarisations. The first transition at that point whose mean Kane energy is 1 eV or more lies 2.74 eV higher. But absorption is strong just above that gap, so the transition across the least direct gap doesn't describe the edge.", "Some polarisation reaches 1 per μm at 2.44 eV, and each has done so by 2.58 eV. But they don't all reach it at once until 2.80 eV.", "Up to 9 eV, the mean ε₂, smoothed, has peaks of 4.9 at 3.3 eV, 4.9 at 3.8 eV, 3.0 at 5.2 eV and 0.85 at 8.0 eV.", "The mean index doesn't rise from 656 nm to 486, where it is 2.53 and 1.40, so it has no Abbe number.", "Sunlight (AM1.5G) offers 8.5 mA/cm² above the band gap of 2.33 eV, of which a film 500 nm thick on a mirror, with no reflection at its front, absorbs 6.9 by direct transitions. With only the radiative loss of a perfect absorber with that gap, a film's efficiency would be 12.9%.", "The remaining notes are on the crystal's structure and ground state.", "The crystal's relaxation moved far from the starting structure."]}, "run_times": {"this_property": ["HSE06 single point with band energies (22 atoms, 30 k-points, bands at 5 k-points, spin-polarised): 48 s on 16 vCPUs (AMD EPYC).", "r²SCAN+U+rVV10 single point with independent-particle optics, 2 runs (22 atoms, 162 k-points, spin-polarised): 82 s (1 k-point for the optics, 38 empty bands) and 11 min (71 empty bands) on 16 vCPUs (AMD EPYC).", "Together these used 3.4 vCPU-hours."]}}